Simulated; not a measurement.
{"formula": "Ba4Pt2Au", "space_group": "I-42d", "property": "relaxed structure and formation energy", "method": {"name": "r²SCAN", "program": "our DFT code", "known_error": "On alloys and other crystals with few anions or none in our tests, it missed measured formation enthalpies by 0.05 eV per atom and volumes by 1.5% on average. Its competing phases and elements may have used any of our builds. Put on one zero, their energies agreed within 0.13 meV per atom in nine of ten, but about one magnetic run in fifty ended in another state."}, "notes": ["A learned potential took the relaxation's first steps, and DFT finished it. No distortion of lower symmetry was looked for, except any that an order of spins or orbitals brings, so the crystal may be unstable against one.", "The values with spin–orbit coupling rest on a further run, with no atom moved. All the others leave it out. In our tests on six compounds, our DFT code and VASP differed by 0.01 eV per atom on average in the coupling's effect on the formation energy.", "The hull is built from a list of measured and predicted phases of these elements, in the same method. Most of those were relaxed by a learned potential and then loosely by DFT, which in a few left the potential's cell as it was.", "In our tests the cohesive energies of 22 transition metals missed by 0.4 eV per atom on average, and a compound carries its elements' errors in proportion.", "The states at the Fermi level are averaged over about 0.1 eV.", "The formation energy is relative to bcc Ba, fcc Pt and fcc Au.", "Our list of phases has no other structure of this formula, so none was compared."], "structure": {"cell": {"a": 9.82, "c": 9.738}, "sites": [["Ba", "16e", 0.0667, 0.1818, 0.3181], ["Pt", "8d", 0.3702, 0.25, 0.125], ["Au", "4a", 0, 0, 0]], "relaxed_in": "r²SCAN", "before_relaxation": {"source": "a calculated one from the Alexandria database", "space_group": "I-42d", "cell": {"a": 9.928, "c": 9.859}, "sites": [["Ba", "16e", 0.0669, 0.1814, 0.3172], ["Pt", "8d", 0.3709, 0.25, 0.125], ["Au", "4a", 0, 0, 0]]}}, "values": {"formation_energy_eV_per_atom": -0.779, "energy_above_hull_meV_per_atom": 11, "cohesive_energy_eV_per_atom": 4.06, "band_gap_eV": 0.0, "states_at_fermi_level_per_eV_per_atom": 0.54, "unenhanced_sommerfeld_coefficient_mJ_per_K2_per_mol_of_atoms": 1.26, "density_g_per_cm3": 8.04, "volume_Å3_per_atom": 33.54, "magnetic_order": "none", "formation_energy_with_spin_orbit_eV_per_atom": -0.734, "band_gap_with_spin_orbit_eV": 0.0, "states_at_fermi_level_with_spin_orbit_per_eV_per_atom": 0.5, "dimensions_of_bonding": 3, "is_polar": false, "nearest_neighbours_Å": {"Ba–Pt": 3.13, "Ba–Au": 3.26}, "neighbours": {"Ba": "4 Pt (1 at 3.13, 1 at 3.20 and 2 at 3.59 Å), 2 Au at 3.26 and 3.63 Å and 3 Ba (1 at 3.77, 1 at 3.80 and 1 at 3.99 Å)", "Pt": "8 Ba (2 at 3.13, 2 at 3.20 and 4 at 3.59 Å)", "Au": "8 Ba (4 at 3.26 and 4 at 3.63 Å)"}, "lowest_mixture_of_other_formulas": [{"formula": "Ba2Pt", "space_group": "R-3m", "share_of_atoms": 0.429, "formation_energy_eV_per_atom": -0.723, "structure_is_from": "Alexandria"}, {"formula": "BaAu", "space_group": "Pnma", "share_of_atoms": 0.286, "formation_energy_eV_per_atom": -0.789, "structure_is_from": "the Materials Project"}, {"formula": "BaPt", "space_group": "P6_3/mmc", "share_of_atoms": 0.286, "formation_energy_eV_per_atom": -0.893, "structure_is_from": "the Materials Project"}], "energy_above_that_mixture_meV_per_atom": 11}, "notes_on_the_results": {"notes": ["The relaxed crystal is itself among the listed phases, one from Alexandria.", "No lower state came from starting with parallel spins."]}, "run_times": {"relaxation_and_ground_state": ["The learned potential PET-MAD, first guess at the structure, which DFT may not use (14 atoms): 12 s on 4 vCPUs (AMD EPYC).", "Our DFT code, r²SCAN single point, 5 runs (14 atoms): from 20 s (72 k-points, light settings) to 43 s (192 k-points) on 4 vCPUs (AMD EPYC), summing to 2.4 min.", "Our DFT code, r²SCAN relaxation (14 atoms, 5×5×5 k-mesh, 5 steps): 20 s on 16 vCPUs (AMD EPYC).", "Our DFT code, r²SCAN single point with band energies (14 atoms, 5×5×5 k-mesh, bands at 59 k-points): 27 s on 16 vCPUs (AMD EPYC).", "Our DFT code, r²SCAN single point with density of states (14 atoms, 45 k-points, 360-point k-mesh for the density of states): 17 s on 16 vCPUs (AMD EPYC).", "Our DFT code, r²SCAN+SOC single point with density of states (14 atoms, 45 k-points, 360-point k-mesh for the density of states): 35 s on 16 vCPUs (AMD EPYC).", "Together these used 37 vCPU-minutes."]}}